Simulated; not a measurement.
{"formula": "Ti4Fe7Ge6", "space_group": "Im-3m", "property": "magnetic moments under pressure", "method": {"name": "r²SCAN, from cells of slightly less and more volume with the shape and atoms relaxed, at 0 K", "program": "dft", "known_error": "In our tests of r²SCAN on three strongly magnetic metals, the net moment's fall with pressure was within 12% of the measured one in two of them, but three times too small in YFe₂, and in 29 crystals whose d ln m/d ln V was 1 or more, another meta-GGA found no magnetic order in half, and typically differed by a factor of two in the rest."}, "notes": ["The remaining notes are on the crystal's structure and ground state.", "r²SCAN puts the magnetic metals Cr, Fe and Co too low in energy beside many of their compounds, so one that has been made can seem unstable, most of all where that element is among its competing phases.", "r²SCAN can give a metal moments that are too large, or that the real one lacks, and can choose the wrong order."], "caution": "The crystal's structure or ground state is in some doubt; see the notes after the results.", "values": {"log_moment_slope_with_log_volume": 1.79, "hydrostatic_bulk_modulus_GPa": 128}, "structure": {"cell": {"a": 7.753}, "sites": [["Ti", "8c", 0.25, 0.25, 0.25], ["Fe", "2a", 0, 0, 0], ["Fe", "12d", 0.25, 0, 0.5], ["Ge", "12e", 0.3072, 0, 0]], "relaxed_in": "r²SCAN", "starting_structure": "a guess, made by putting other elements into another crystal's structure, and relaxing or resizing it with learned potentials"}, "ground_state": {"method": "r²SCAN", "program": "dft", "energy_above_hull_meV_per_atom": 103, "magnetic_order": "ferrimagnetic", "kind_of_order_is_decided_in_this_method": false}, "notes_on_the_results": {"notes": ["With 2% less and more volume (steps of 0.02 in ln V), and the shape and atoms relaxed, in the same magnetic order, the pressure changes by +2.60 and −2.50 GPa, which is a bulk modulus of 128 GPa.", "The integral of the spin density's size, which is 1.07 μB per atom, changes by −3.85% when squeezed and by +3.29% when stretched, so d ln m/d ln V is 1.79. The net moment changes by −0.318 and +0.222 μB per formula unit.", "The remaining notes are on the crystal's structure and ground state.", "The magnetic order is undecided, since the lowest states are too close to rank with confidence.", "In its magnetic order, a distortion strains the crystal by up to 0.5% and shifts atoms by up to 0.07 Å, which is averaged out in the structure that is given."]}, "run_times": {"this_property": ["r²SCAN relaxation in a fixed cell, 7 runs (17 atoms, 8×8×8 k-mesh, spin-polarised): from 87 s to 2.8 min (both of those: 5 steps) on 16 vCPUs, summing to 14 min."]}}